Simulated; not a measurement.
{"formula": "CsMnSe2", "space_group": "C2/c", "property": "Bader charges", "method": {"name": "r²SCAN+rVV10, with Bader's analysis of the density", "program": "our DFT code", "known_error": "In our tests on over 100 crystals, our DFT code's and VASP's mean charges of an element differed by 0.01 e in the median, and by about 0.3 e at most, in perchlorates, where our DFT code's match a calculation with all the electrons."}, "notes": ["A Bader charge is not an oxidation state: in a salt it's usually smaller, and in an alloy it also counts how the atoms share the space.", "Our own script averages the atoms' charges, and gives any maximum of the density on a bond between two like atoms of a non-metal or metalloid to those atoms.", "The remaining notes are on the crystal's structure and ground state.", "Without a U, the gap in r²SCAN+rVV10 of a compound with moments on an open d shell can be several times too narrow.", "r²SCAN+rVV10 can choose the wrong magnetic order, or give one to a crystal that really has none."], "caution": "The crystal's structure or ground state is in some doubt; see the notes after the results.", "structure": {"cell": {"a": 6.889, "b": 13.357, "c": 6.249, "beta": 116.54}, "sites": [["Cs", "4e", 0, 0.1426, 0.25], ["Mn", "4e", 0, 0.5006, 0.25], ["Se", "8f", 0.149, 0.3829, 0.0751]], "relaxed_in": "r²SCAN+rVV10", "starting_structure": "a calculated one from the Alexandria database"}, "values": {"mean_charges_e": {"Cs": 0.8, "Mn": 1.04, "Se": -0.92}, "mean_basin_volumes_Å3": {"Cs": 38.5, "Mn": 13.3, "Se": 38.4}}, "ground_state": {"method": "r²SCAN+rVV10", "program": "our DFT code", "energy_above_hull_meV_per_atom": 63, "magnetic_order": "antiferromagnetic"}, "notes_on_the_results": {"notes": ["The remaining notes are on the crystal's structure and ground state.", "The crystal's relaxation moved far from the starting structure."]}, "run_times": {"this_property": ["Our DFT code, r²SCAN+rVV10 single point with Bader charges (16 atoms, 90 k-points, spin-polarised): 74 s on 16 vCPUs (Intel Xeon)."]}}